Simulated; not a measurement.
{"formula": "SnW2O8", "space_group": "P2/c", "property": "lattice thermal conductivity", "of": {"temperature_K": 600}, "method": {"name": "the phonons' Boltzmann equation with three-phonon, four-phonon and isotope scattering, and wave-like tunnelling between branches, on forces from r²SCAN", "program": "The DFT code, phono3py 4.13 and FourPhonon 1.3, with our own scripts for the force constants", "known_error": "In our test of r²SCAN near 300 K on 44 crystals that are bonded in three dimensions, it lay typically 13% above single crystals' measured values and 50% above polycrystals', and one in ten was off by a factor of 2."}, "notes": ["The crystal is taken as perfectly ordered, and any mixing of its elements on one kind of site, as in a solid solution, would usually lower the conductivity, and greatly if their masses differ widely.", "The conductivity is a mean over directions, for the perfect lattice as it is at 0 K, whether or not that survives to this temperature.", "The force constants were fitted to the forces in 70 randomly displaced supercells, with Born charges found by perturbation theory with r²SCAN.", "The strongest bonds set the cubic forces' share, which says little of a loosely held atom.", "The carriers' medians are weighted by the heat that each mode carries, and that of the free path needn't be the product of the other two. These medians follow whichever modes still carry the heat, so more scattering can raise them.", "Branches are counted from the lowest at each wavevector.", "The phonons' mesh has 315 wavevectors, and a listed mode's share of the heat is that of all its equivalent wavevectors together. The modes nearest Γ also stand for the longer waves that the mesh misses, so their shares, and those of the lowest frequencies, depend on the mesh.", "Tunnelling between branches is in the conductivity, and is left out of the shares of the heat and of the medians.", "Wavevectors q are in the reciprocal axes of the conventional cell.", "The values leave out spin–orbit coupling.", "The remaining notes are on the crystal's structure and ground state.", "In a wide-gap oxide of Ti, V, Nb, Ta, Mo or W, the gap in r²SCAN is typically 0 to 15% below the measured edge of absorption, by our tests."], "values": {"conductivity_W_per_m_K": 4.4, "conductivity_by_axis_W_per_m_K": {"a": 4.8, "b": 3.8, "c": 5.0}, "principal_conductivities_W_per_m_K": [3.8, 4.1, 5.2], "isotopically_pure_conductivity_W_per_m_K": 4.4, "conductivity_in_100_nm_grains_W_per_m_K": 3.0, "conductivity_by_axis_within_one_100_nm_grain_W_per_m_K": {"a": 3.4, "b": 2.6, "c": 3.5}, "frequency_below_which_heat_is_carried_in_100_nm_grains_cm-1": {"50%": 63, "90%": 274}, "percent_of_heat_by_the_lowest_three_branches_in_100_nm_grains": 61, "lattice_thermal_diffusivity_mm2_per_s": 1.4, "isochoric_heat_capacity_MJ_per_m3_K": 3.04, "heat_carriers": {"median_free_path_nm": 40, "median_speed_km_per_s": 2.5, "median_lifetime_ps": 13, "percent_of_heat_capacity_that_carries_half_the_heat": 0.53}, "frequency_below_which_heat_is_carried_cm-1": {"50%": 49, "90%": 171}, "percent_of_heat_by_frequency_cm-1": {"0 to 50": 51, "50 to 100": 32, "100 to 150": 6, "150 to 200": 3, "200 to 250": 1, "250 to 300": 1, "300 to 350": 2, "over 350": 4}, "percent_of_heat_by_branch": {"1": 26, "2": 23, "3": 24, "4": 5, "5": 4, "6": 2, "7 to 66": 17}, "modes_that_carry_the_most_heat": [{"branch": 3, "at": "q = (0, 0, 1/5)", "equivalent_wavevectors": 2, "frequency_cm-1": 36, "speed_km_per_s": 4.9, "lifetime_ps": 53, "percent_of_heat": 5.1}, {"branch": 3, "at": "q = (1/9, 0, −1/5)", "equivalent_wavevectors": 2, "frequency_cm-1": 42, "speed_km_per_s": 4.9, "lifetime_ps": 33, "percent_of_heat": 3.5}, {"branch": 3, "at": "q = (0, 1/7, 0)", "equivalent_wavevectors": 2, "frequency_cm-1": 40, "speed_km_per_s": 4.8, "lifetime_ps": 25, "percent_of_heat": 2.9}, {"branch": 1, "at": "q = (0, 1/7, 1/5)", "equivalent_wavevectors": 4, "frequency_cm-1": 26, "speed_km_per_s": 2.5, "lifetime_ps": 58, "percent_of_heat": 2.8}, {"branch": 3, "at": "q = (1/9, 0, 0)", "equivalent_wavevectors": 2, "frequency_cm-1": 39, "speed_km_per_s": 4.5, "lifetime_ps": 25, "percent_of_heat": 2.2}, {"branch": 2, "at": "q = (1/9, 0, −1/5)", "equivalent_wavevectors": 2, "frequency_cm-1": 23, "speed_km_per_s": 2.8, "lifetime_ps": 61, "percent_of_heat": 2.1}, {"branch": 1, "at": "q = (1/9, 1/7, 0)", "equivalent_wavevectors": 4, "frequency_cm-1": 30, "speed_km_per_s": 2.5, "lifetime_ps": 43, "percent_of_heat": 2.1}, {"branch": 1, "at": "q = (1/9, 0, 0)", "equivalent_wavevectors": 2, "frequency_cm-1": 23, "speed_km_per_s": 2.5, "lifetime_ps": 64, "percent_of_heat": 1.9}], "heat_capacity_weighted_anharmonic_linewidth_percent_of_frequency": 3.1, "cubic_forces_at_classical_thermal_displacements_percent_of_harmonic": 18, "four_phonon_percent_of_heat_carrying_phonons_scattering": 8, "tunnelling_percent_of_conductivity": 11}, "structure": {"cell": {"a": 4.945, "b": 5.819, "c": 10.592, "beta": 117.32}, "sites": [["Sn", "2e", 0, 0.1704, 0.25], ["W", "4g", 0.2228, 0.3216, 0.9844], ["O", "4g", 0.1675, 0.3926, 0.6118], ["O", "4g", 0.2199, 0.157, 0.129], ["O", "4g", 0.2574, 0.0999, 0.8769], ["O", "4g", 0.3194, 0.3963, 0.3948]], "relaxed_in": "r²SCAN", "starting_structure": "a calculated one from the Alexandria database"}, "ground_state": {"method": "r²SCAN", "program": "dft", "energy_above_hull_meV_per_atom": 67, "magnetic_order": "none"}, "notes_on_the_results": {"notes": ["The direction of the lowest principal value lies along b.", "The conductivity would be 8% higher without four-phonon scattering, and unchanged in the relaxation-time approximation.", "Our own correction for the longest sound waves, which phono3py's mesh samples poorly, gives 15% of the conductivity.", "The grains' walls are taken to scatter every phonon. The conductivity in grains includes 0.50 W/(m K) of tunnelling, which was calculated again with the walls' scattering added to the modes' widths. The values by axis within one grain include tunnelling.", "Tunnelling isn't calculated again for the mean values without four-phonon scattering and with one isotope of each element, but is held at 0.50 W/(m K).", "By the fitted force constants, the lowest optical mode at Γ is 80 cm⁻¹, moving the atoms mostly along a, with 82% of its kinetic energy on W and 16% on O; and the lowest mode of the waves that double the cell, at q = (0, 0, 1/2), is 47 cm⁻¹, with 61% of its kinetic energy on W, 21% on Sn and 18% on O. A mode can be low because its atoms are heavy, so these shares needn't show which atom is held most loosely.", "A separate calculation of its harmonic spectrum, by frozen waves, found no imaginary mode at its own wavevectors."]}, "run_times": {"this_property": ["Drawing of randomly displaced supercells: 2 s on 4 vCPUs (AMD EPYC).", "r²SCAN single point, 74 runs: from 9 s (88 atoms, 4 k-points) to 25 s (88 atoms, 2×2×2 k-mesh) on 16 vCPUs, summing to 18 min.", "r²SCAN DFPT permittivity and Born charges with their ground state (22 atoms, 36 k-points, further k-points of its own for the field's response): 25 s on 16 vCPUs (Intel Xeon).", "phono3py and FourPhonon, phonon Boltzmann transport with three-phonon scattering and randomly sampled four-phonon processes, after a fit of force constants to given forces (22 atoms, 315 three-phonon q-points): 6.3 min on 16 vCPUs (Intel Xeon).", "Together these used 6.6 vCPU-hours."]}}